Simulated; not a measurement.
{"material": "Ta(110) on WC-ended W₂C(110) (ζ-Fe₂N structure)", "family": "metal films on ceramics with which they would react", "design": {"metal": "Ta(110)", "substrate": "W2C(110):WC"}, "interface": "Ta(110) on WC-ended W₂C(110) (ζ-Fe₂N structure)", "metal_structure": "bcc", "model": "A clean film on a clean face, at 0 K. It is strained to a common cell with at least six of its atoms to a layer, and never to a smaller one or a multiple of that, even where the two lattices match, so it usually meets the face at many different sites. The work of adhesion is the work to part them, or twice the metal's surface energy if that is less. The contact angle follows from it by the Young–Dupré equation.", "method": "r²SCAN+rVV10 with PAW at 450 eV, in the DFT code. The learned potential PET-MAD searched for the face's reconstruction and the film's placing, and DFT relaxed the lowest that it found, with the ceramic's lower half held and the film's outer layers rigid. There is no dipole correction. Each material's crystal and surface energy, and an insulator's band edges, were calculated once beforehand, and aren't among this design's timed runs.", "check_against_measurements": {"summary": "This method failed its check. On 45 pairs that would react, changes in the work of adhesion were 1.3 J/m² from those of liquid drops, mostly read at second hand, where 0.45 was allowed and predicting none gives 0.94. Under half of the large changes had the right sign. The drops' works were divided by 0.78, for temperature. A real drop lies on the products of its reaction, while this film lies on the unreacted crystal. The angle was not scored, and the height and any barrier are unchecked.", "properties": {}}, "known_limit": "The work to part is the strained film's, while the metal's surface energy is the unstrained one. The contact angle, the cap on the work of adhesion and any interface energy therefore mix the two, and may be biased where the strain changes the film's area by over 5%, as it does in this cell. The size of that bias wasn't calculated.", "warnings": ["This face's ending names its highest atoms, or an ionic crystal's highest cation, which needn't make up its whole outer plane."], "work_of_adhesion_J_per_m2": 5.13, "work_to_part_J_per_m2": 5.13, "work_to_part_before_sides_relax_J_per_m2": 6.54, "work_to_part_by_PET_MAD_J_per_m2": 4.52, "given_back_as_sides_relax_J_per_m2": {"film": 0.91, "ceramic": 0.5}, "contact_angle_degrees": 37, "metal_surface_energy_J_per_m2": 2.86, "ceramic_surface_energy_mean_of_both_faces_J_per_m2": 3.34, "first_layer_above_highest_ceramic_atom_angstrom": 1.51, "first_layer_to_nearest_ceramic_atom": {"Ta–W": {"least_angstrom": 2.55, "mean_angstrom": 2.78, "film_atoms": 11, "film_atoms_near_the_least": 9, "near_means_within_angstrom": 0.35}, "Ta–C": {"least_angstrom": 2.09, "mean_angstrom": 2.54, "film_atoms": 11, "film_atoms_near_the_least": 8, "near_means_within_angstrom": 0.35}}, "in_the_top_angstrom_of_a_cell_of_the_bare_face": "2 C and 2 W", "area_angstrom2": 79.8, "film_principal_strains": [-0.0064, -0.0493], "angle_as_laid_between_film_shortest_in_plane_bond_and_face_shortest_repeat_degrees": 30.6, "k_mesh": [5, 2, 1], "crystals": ["W₂C is indexed in Pbcn, with a = 4.710 Å, b = 6.064 Å, c = 5.195 Å, as DFT relaxed it. It started from the Materials Project's entry mp-2034, which PET-MAD relaxed first."], "structure_relaxed_by_PET_MAD": {"cell_angstrom": [[0.0, 5.195, 0.0], [-15.358, 0.0, 0.0], [0.0, 0.0, 30.374]], "elements": ["W", "W", "W", "W", "C", "C", "C", "C", "C", "C", "C", "C", "W", "W", "W", "W", "W", "W", "W", "W", "W", "W", "W", "W", "W", "W", "W", "W", "C", "C", "C", "C", "C", "C", "C", "C", "W", "W", "W", "W", "W", "W", "W", "W", "W", "W", "W", "W", "W", "W", "W", "W", "C", "C", "C", "C", "C", "C", "C", "C", "W", "W", "W", "W", "W", "W", "W", "W", "W", "W", "W", "W", "Ta", "Ta", "Ta", "Ta", "Ta", "Ta", "Ta", "Ta", "Ta", "Ta", "Ta", "Ta", "Ta", "Ta", "Ta", "Ta", "Ta", "Ta", "Ta", "Ta", "Ta", "Ta", "Ta", "Ta", "Ta", "Ta", "Ta", "Ta", "Ta", "Ta", "Ta", "Ta", "Ta", "Ta", "Ta", "Ta", "Ta", "Ta", "Ta", "Ta", "Ta", "Ta", "Ta", "Ta"], "positions_angstrom": [[-4.642, 2.018, 5.8], [-12.321, 2.018, 5.8], [-0.802, 0.579, 5.801], [-8.481, 0.579, 5.801], [-6.541, 1.214, 5.5], [-14.22, 1.214, 5.5], [-2.702, 1.382, 5.501], [-10.38, 1.382, 5.501], [-4.028, 3.89, 6.342], [-11.707, 3.89, 6.342], [-0.188, 3.902, 6.342], [-7.867, 3.902, 6.342], [-5.946, 4.73, 6.638], [-13.625, 4.73, 6.638], [-2.106, 3.062, 6.638], [-9.785, 3.062, 6.638], [-3.294, 0.368, 7.41], [-10.972, 0.368, 7.41], [-7.132, 2.228, 7.411], [-14.811, 2.228, 7.411], [-4.407, 3.017, 8.35], [-12.086, 3.017, 8.35], [-0.568, 4.775, 8.35], [-8.247, 4.775, 8.35], [-5.637, 0.405, 9.237], [-13.316, 0.405, 9.237], [-1.797, 2.193, 9.237], [-9.476, 2.193, 9.237], [-3.704, 1.272, 9.292], [-11.383, 1.272, 9.292], [-7.544, 1.325, 9.292], [-15.223, 1.325, 9.292], [-1.036, 3.896, 10.202], [-8.715, 3.896, 10.202], [-4.876, 3.896, 10.202], [-12.554, 3.896, 10.202], [-2.965, 4.774, 10.249], [-10.644, 4.774, 10.249], [-6.804, 3.019, 10.249], [-14.483, 3.019, 10.249], [-0.267, 0.404, 11.175], [-7.989, 0.444, 11.147], [-4.119, 2.167, 11.203], [-11.813, 2.192, 11.163], [-1.564, 3.006, 12.042], [-9.196, 3.066, 12.092], [-5.371, 4.693, 12.136], [-13.067, 4.772, 12.047], [-2.684, 0.337, 12.965], [-10.4, 0.442, 12.93], [-6.52, 2.122, 13.001], [-14.227, 2.239, 12.946], [-0.758, 1.257, 12.974], [-8.478, 1.334, 13.021], [-4.596, 1.252, 13.036], [-12.311, 1.341, 12.975], [-4.204, 3.875, 15.978], [-12.033, 4.04, 15.794], [-0.465, 3.746, 15.842], [-8.163, 3.934, 15.584], [-15.282, 4.742, 13.974], [-7.715, 4.738, 13.769], [-3.782, 2.95, 14.028], [-11.488, 3.039, 13.95], [-5.0, 0.38, 14.917], [-12.869, 0.408, 14.724], [-1.283, 2.165, 14.74], [-9.011, 2.092, 14.911], [-6.238, 3.159, 15.472], [-13.812, 2.896, 15.644], [-2.286, 4.86, 15.519], [-10.054, 4.755, 15.52], [-6.788, 6.547, 17.526], [-5.472, 4.26, 17.803], [-3.946, 7.163, 17.084], [-9.607, 6.066, 17.777], [-8.278, 3.597, 17.63], [-12.43, 5.499, 17.528], [-11.124, 3.098, 17.577], [-15.208, 5.168, 17.381], [-13.863, 7.894, 18.169], [-18.079, 4.671, 17.982], [-16.557, 7.566, 17.522], [-6.192, 7.95, 20.09], [-4.722, 5.653, 20.08], [-3.42, 3.213, 20.119], [-8.936, 7.459, 20.115], [-7.523, 5.126, 20.052], [-11.721, 6.97, 20.106], [-10.318, 4.589, 20.086], [-14.579, 6.455, 20.203], [-13.057, 4.205, 20.177], [-17.297, 6.13, 20.141], [-15.938, 3.734, 20.079], [-6.847, 6.534, 22.544], [-5.451, 4.173, 22.544], [-4.054, 7.007, 22.544], [-9.639, 6.062, 22.544], [-8.243, 3.701, 22.544], [-12.431, 5.59, 22.544], [-11.035, 3.228, 22.544], [-15.224, 5.118, 22.544], [-13.828, 7.951, 22.544], [-18.016, 4.645, 22.544], [-16.62, 7.479, 22.544], [-6.149, 7.951, 24.874], [-4.753, 5.59, 24.874], [-3.356, 3.228, 24.874], [-8.941, 7.479, 24.874], [-7.545, 5.118, 24.874], [-11.733, 7.007, 24.874], [-10.337, 4.645, 24.874], [-14.526, 6.534, 24.874], [-13.129, 4.173, 24.874], [-17.318, 6.062, 24.874], [-15.922, 3.701, 24.874]]}, "structure_relaxed_by_DFT": {"cell_angstrom": [[0.0, 5.195, 0.0], [-15.358, 0.0, 0.0], [0.0, 0.0, 30.374]], "elements": ["W", "W", "W", "W", "C", "C", "C", "C", "C", "C", "C", "C", "W", "W", "W", "W", "W", "W", "W", "W", "W", "W", "W", "W", "W", "W", "W", "W", "C", "C", "C", "C", "C", "C", "C", "C", "W", "W", "W", "W", "W", "W", "W", "W", "W", "W", "W", "W", "W", "W", "W", "W", "C", "C", "C", "C", "C", "C", "C", "C", "W", "W", "W", "W", "W", "W", "W", "W", "W", "W", "W", "W", "Ta", "Ta", "Ta", "Ta", "Ta", "Ta", "Ta", "Ta", "Ta", "Ta", "Ta", "Ta", "Ta", "Ta", "Ta", "Ta", "Ta", "Ta", "Ta", "Ta", "Ta", "Ta", "Ta", "Ta", "Ta", "Ta", "Ta", "Ta", "Ta", "Ta", "Ta", "Ta", "Ta", "Ta", "Ta", "Ta", "Ta", "Ta", "Ta", "Ta", "Ta", "Ta", "Ta", "Ta"], "positions_angstrom": [[-4.642, 2.018, 5.8], [-12.321, 2.018, 5.8], [-0.802, 0.579, 5.801], [-8.481, 0.579, 5.801], [-6.541, 1.214, 5.5], [-14.22, 1.214, 5.5], [-2.702, 1.382, 5.501], [-10.38, 1.382, 5.501], [-4.028, 3.89, 6.342], [-11.707, 3.89, 6.342], [-0.188, 3.902, 6.342], [-7.867, 3.902, 6.342], [-5.946, 4.73, 6.638], [-13.625, 4.73, 6.638], [-2.106, 3.062, 6.638], [-9.785, 3.062, 6.638], [-3.294, 0.368, 7.41], [-10.972, 0.368, 7.41], [-7.132, 2.228, 7.411], [-14.811, 2.228, 7.411], [-4.407, 3.017, 8.35], [-12.086, 3.017, 8.35], [-0.568, 4.775, 8.35], [-8.247, 4.775, 8.35], [-5.637, 0.405, 9.237], [-13.316, 0.405, 9.237], [-1.797, 2.193, 9.237], [-9.476, 2.193, 9.237], [-3.704, 1.272, 9.292], [-11.383, 1.272, 9.292], [-7.544, 1.325, 9.292], [-15.223, 1.325, 9.292], [-1.036, 3.896, 10.202], [-8.715, 3.896, 10.202], [-4.876, 3.896, 10.202], [-12.554, 3.896, 10.202], [-2.965, 4.774, 10.249], [-10.644, 4.774, 10.249], [-6.804, 3.019, 10.249], [-14.483, 3.019, 10.249], [-0.282, 0.409, 11.142], [-8.002, 0.452, 11.128], [-4.119, 2.169, 11.147], [-11.806, 2.182, 11.16], [-1.559, 3.016, 12.072], [-9.241, 3.088, 12.113], [-5.38, 4.693, 12.1], [-13.08, 4.729, 12.081], [-2.692, 0.359, 12.953], [-10.387, 0.458, 12.974], [-6.533, 2.144, 12.959], [-14.233, 2.189, 12.947], [-0.79, 1.266, 12.987], [-8.499, 1.362, 13.03], [-4.61, 1.26, 12.964], [-12.325, 1.309, 12.968], [-4.267, 3.849, 15.695], [-11.947, 3.993, 16.014], [-0.4, 3.8, 15.708], [-8.022, 4.127, 15.593], [-15.356, 4.689, 13.861], [-7.678, 4.734, 13.692], [-3.78, 3.012, 13.842], [-11.507, 3.045, 13.943], [-4.969, 0.47, 14.836], [-12.775, 0.328, 14.743], [-1.211, 2.04, 14.866], [-8.876, 2.215, 14.949], [-6.194, 3.169, 15.4], [-13.803, 2.896, 15.484], [-2.356, 4.658, 15.595], [-9.988, 4.735, 15.487], [-6.377, 6.733, 17.564], [-4.865, 4.532, 17.646], [-3.623, 7.33, 16.866], [-9.172, 6.226, 17.669], [-7.786, 3.84, 17.645], [-11.987, 5.947, 17.423], [-10.566, 3.393, 17.724], [-14.89, 5.574, 16.682], [-13.302, 8.573, 17.94], [-17.325, 5.389, 18.046], [-16.109, 8.015, 17.604], [-5.63, 8.23, 20.021], [-4.175, 5.908, 20.021], [-2.864, 3.495, 20.009], [-8.402, 7.682, 20.087], [-6.956, 5.37, 20.05], [-11.22, 7.208, 20.04], [-9.741, 4.871, 20.098], [-14.002, 6.726, 19.944], [-12.483, 4.45, 20.178], [-16.726, 6.465, 20.256], [-15.358, 4.019, 20.037], [-6.279, 6.797, 22.471], [-4.883, 4.436, 22.471], [-3.487, 7.269, 22.471], [-9.072, 6.325, 22.471], [-7.675, 3.963, 22.471], [-11.864, 5.852, 22.471], [-10.468, 3.491, 22.471], [-14.656, 5.38, 22.471], [-13.26, 8.214, 22.471], [-17.448, 4.908, 22.471], [-16.052, 7.742, 22.471], [-5.581, 8.214, 24.801], [-4.185, 5.852, 24.801], [-2.789, 3.491, 24.801], [-8.373, 7.742, 24.801], [-6.977, 5.38, 24.801], [-11.166, 7.269, 24.801], [-9.77, 4.908, 24.801], [-13.958, 6.797, 24.801], [-12.562, 4.436, 24.801], [-16.75, 6.325, 24.801], [-15.354, 3.963, 24.801]]}, "notes_on_the_results": {"warnings": ["The ceramic's top, from which the height is taken, is at its highest C, and 0.26 Å above the bare face's. Of the atoms in its outer 1 Å, 1 of 4 C has risen by 0.26 Å, 4 of 7 W have risen by 0.11 to 0.23 Å and 1 of 4 C has sunk by 0.15 Å. The rest have kept their heights within 0.1 Å.", "By PET-MAD's energies of known phases, these two would react, by 0.34 eV an atom. This is their contact before any new phase has grown."]}, "run_times": ["search of a film's placings with PET-MAD (116 atoms): 73 s on 16 vCPUs (AMD EPYC).", "r²SCAN+rVV10 relaxation of a slab, 5 runs (44 to 116 atoms): 69 to 1,350 s each on 16 vCPUs (AMD EPYC, Intel Xeon)."]}